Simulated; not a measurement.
{"formula": "Sr2CuRuO6", "space_group": "Cm", "property": "lattice thermal conductivity", "of": {"temperature_K": 600}, "method": {"name": "the phonons' Boltzmann equation by relaxation times, with three-phonon and isotope scattering but none by spins, and wave-like tunnelling between branches, on forces from r²SCAN", "program": "The DFT code and phono3py 4.13, with our own scripts for the force constants", "known_error": "In our tests near 300 K, some in PBEsol, crystals that were too anharmonic for this method or had imaginary modes came out at 0.3 to 4 times the measured value."}, "notes": ["The crystal is taken as perfectly ordered, and any mixing of its elements on one kind of site, as in a solid solution, would usually lower the conductivity, and greatly if their masses differ widely.", "The forces are those of the antiferromagnetic state that was calculated, at 0 K. Heat that the spins carry is left out, and so is their scattering of phonons. That scattering would lower the lattice's part, above all where the spins are disordered. In our test at 300 K, MnF₂, MnO and MnTe, and NiO and Fe₂O₃ with a U, came out at 0.7 to 1.4 times their measured conductivities, but Cr₂O₃ at 3.4 times.", "An element's sites are numbered in the order in which the structure lists them.", "Wavevectors q are in the reciprocal axes of the conventional cell.", "The remaining notes are on the crystal's structure and ground state.", "r²SCAN binds monovalent Cu in oxides too weakly against divalent Cu and the metal, by about 0.1 eV for each Cu atom in our test against measurement. So it makes Cu₂O unstable against CuO and Cu, though the real one is stable.", "r²SCAN can choose the wrong magnetic order, or give one to a crystal that really has none."], "caution": "Some of these results are doubtful; see the notes after them.", "values": {"conductivity_W_per_m_K": null}, "structure": {"cell": {"a": 9.551, "b": 5.498, "c": 5.587, "beta": 125.78}, "sites": [["Sr", "2a", 0, 0, 0], ["Sr", "2a", 0.4987, 0, 0.5022], ["Cu", "2a", 0.7463, 0, 0.2571], ["Ru", "2a", 0.2442, 0, 0.7478], ["O", "2a", 0.0039, 0, 0.4482], ["O", "2a", 0.5001, 0, 0.0572], ["O", "4b", 0.2272, 0.2473, 0.9711], ["O", "4b", 0.2867, 0.2447, 0.5409]], "relaxed_in": "r²SCAN", "starting_structure": "a calculated one from the Open Quantum Materials Database"}, "ground_state": {"method": "r²SCAN", "program": "dft", "energy_above_hull_meV_per_atom": 31, "magnetic_order": "antiferromagnetic", "kind_of_order_is_decided_in_this_method": false}, "notes_on_the_results": {"notes": ["The conductivity isn't settled, since the fitted force constants give imaginary phonons, among them one of 32i cm⁻¹ at the zone-boundary point q = (1, 0, 0) (in the Brillouin zone of Cm), with 54% of its kinetic energy on O (32% on O4 and 21% on O3) and 44% on Sr (30% on Sr2 and 15% on Sr1), so the crystal may be unstable at 0 K in this method, though the error from the fit or the k-points can be as large in a soft mode.", "With the imaginary modes simply left out, phono3py gives 1.5 W/(m K) at 600 K, as a mean over directions, with principal values from 1.4 to 1.6. That is by relaxation times and tunnelling, and without four-phonon scattering. It may be far off, and counts as no value. In our test in DFT, five real crystals with modes of up to 110i cm⁻¹ came out at 0.3 to 1.9 times their measured conductivities.", "Its harmonic spectrum, by frozen waves, leaves it unsettled whether any mode is imaginary. The lowest came out at 14i cm⁻¹ at the zone-boundary point q = (1, 0, 0).", "The remaining notes are on the crystal's structure and ground state.", "The crystal's relaxation began in space group R-3 with 10 atoms in the primitive cell, and didn't keep that symmetry.", "The magnetic order is undecided, since the states that were compared may fill their orbitals differently.", "Against the structure on which the magnetic orders were first compared, the lowest one's relaxation strains the crystal by up to 1.1% and shifts atoms by up to 0.21 Å.", "Without a U, the gap in r²SCAN of a compound with moments on an open d shell can be several times too narrow.", "The ground state leaves out spin–orbit coupling, which is strong on Ru, and can change or remove the moments, and with them the order and any gap."]}, "run_times": {"this_property": ["Drawing of randomly displaced supercells: 3 s on 4 vCPUs (Intel Xeon).", "r²SCAN single point, 74 runs (spin-polarised): from 50 s (60 atoms, 3×3×3 k-mesh) to 4.2 min (100 atoms, 48 k-points) on 16 vCPUs, summing to 2.1 h.", "PBEsol+U single point, 12 runs (20 atoms, spin-polarised): from 12 s (24 k-points, light settings) to 24 s (40 k-points) on 4 vCPUs (AMD EPYC), summing to 3.6 min.", "PBEsol+U single point (20 atoms, 400 k-points, spin-polarised): 66 s on 16 vCPUs (AMD EPYC).", "PBEsol+U search for the lowest filling of the orbitals, 2 runs (20 atoms, 12 k-points, spin-polarised, light settings): 16 to 63 s each on 4 vCPUs (AMD EPYC).", "PBEsol+U relaxation, 2 runs (20 atoms, 168 k-points, spin-polarised): 76 s (3 steps) and 7.1 min (20 steps) on 16 vCPUs.", "PBEsol+U single point with band energies, 3 runs (20 atoms, 400 k-points, spin-polarised): from 86 s (bands at 15 k-points) to 2.5 min (bands at 539 k-points) on 16 vCPUs (AMD EPYC), summing to 5.5 min.", "phono3py, harmonic phonons, after a fit of force constants to given forces (10 atoms, 990 q-points): 2.1 min on 16 vCPUs (AMD EPYC).", "phono3py, phonon Boltzmann transport by relaxation times with three-phonon scattering, after a fit of force constants to given forces (10 atoms, 990 q-points): 5.3 min on 16 vCPUs (AMD EPYC).", "Together these used 39 vCPU-hours."]}}